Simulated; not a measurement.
{"formula": "NaCdF4", "space_group": "P2_1/c", "property": "effective masses", "method": {"name": "r²SCAN without spin–orbit coupling or phonons, as the bare bands' conductivity masses, averaged over each edge's carriers at 300 K", "program": "The DFT code and BoltzTraP2 26.3.1"}, "notes": ["A carrier's mass is the harmonic mean over directions.", "The distance to the next band is the least at one k-point, among the states within 0.1 eV of the edge.", "A density-of-states mass is that of one band with both spins which would hold as many carriers.", "The moments are held in their order, which a real crystal may have lost at 300 K. Another order, even of nearly the same energy, can halve or double a heavy mass.", "Coordinates of k are in the reciprocal axes of the conventional cell.", "The remaining notes are on the crystal's structure and ground state.", "r²SCAN can choose the wrong magnetic order, or give one to a crystal that really has none."], "caution": "Some of these results are doubtful; see the notes after them.", "structure": {"cell": {"a": 6.008, "b": 5.02, "c": 6.236, "beta": 110.14}, "sites": [["Na", "2a", 0, 0, 0], ["Cd", "2d", 0.5, 0, 0.5], ["F", "4e", 0.1699, 0.1672, 0.3631], ["F", "4e", 0.3642, 0.7048, 0.6528]], "relaxed_in": "r²SCAN", "starting_structure": "a calculated one from the Alexandria database"}, "values": {"electron_mass_mₑ": 3.8, "electron_masses_by_direction_mₑ": {"at 5° from c": 1.9, "along b": 5.1, "at 5° from the normal to the bc plane": 13}, "electron_density_of_states_mass_mₑ": 6.8, "effective_density_of_conduction_states_at_300_K_per_cm3": 4.5e+20, "conduction_bottom_at": "near k = (0.4, 0.02, −0.34)", "distance_to_the_next_conduction_band_of_its_spin_eV": 0.0, "distance_to_the_conduction_bottom_of_the_other_spin_eV": "over 5", "hole_mass_mₑ": 5.2, "hole_masses_by_direction_mₑ": {"at 7° from c": 3.2, "along b": 5.6, "at 7° from the normal to the bc plane": 13}, "hole_density_of_states_mass_mₑ": 8.0, "effective_density_of_valence_states_at_300_K_per_cm3": 5.6e+20, "valence_top_at": "near k = (0, 0.15, 0)", "distance_to_the_next_valence_band_of_its_spin_eV": 0.0, "distance_to_the_valence_top_of_the_other_spin_eV": 0.04}, "ground_state": {"method": "r²SCAN", "program": "dft", "energy_above_hull_meV_per_atom": 61, "magnetic_order": "ferromagnetic"}, "notes_on_the_results": {"notes": ["Electrons, whose edge lies at a point near k = (0.4, 0.02, −0.34): 1.93 mₑ at 5° from c, 5.07 along b and 12.6 at 5° from the normal to the bc plane, with a harmonic mean of 3.77. Their density-of-states mass, that of one band with both spins which would hold as many carriers as all their valleys do, is 6.83 mₑ. At the edge's own wavevector, the next band of its spin lies 0.18 eV higher. Among the states within 0.1 eV of the edge, that vertical distance falls to zero. The other spin's edge lies about 5.39 eV higher.", "The gap of these bands, 0.63 eV, is well under HSE06's, 1.49, so their edges may be other states than the real ones, or have other shapes.", "The remaining notes are on the crystal's structure and ground state.", "Where a spin is spread over several atoms, as here, the gap in r²SCAN was typically about half of HSE06's in our tests."], "on_the_method": {"known_error": "We have no test on magnets or on bands as narrow as its electrons' and holes', whose masses depend strongly on the functional, and whose real carriers often hop as small polarons."}}, "run_times": {"this_property": ["r²SCAN single point with band energies, 6 runs (12 atoms, 240 k-points, spin-polarised): from 16 s (bands at 262 k-points) to 81 s (bands at 320 k-points) on 16 vCPUs (Intel Xeon), summing to 3.1 min.", "BoltzTraP2, band interpolation and Boltzmann transport (12 atoms, 8 bands, 607 irreducible k-points): 14 s on 4 vCPUs (AMD EPYC).", "Together these used 51 vCPU-minutes."]}}